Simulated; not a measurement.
{"material": "amorphous Zr₀.₈Al₀.₂O₁.₉ on Ge", "family": "amorphous insulators on silicon, germanium and other cubic channels", "design": {"channel": "Ge", "host": "Zr", "guest": "Al", "share": 0.2, "nitrogen": 0}, "what": "one cell of amorphous Zr₀.₈Al₀.₂O₁.₉", "formula": "Al8Zr32O76", "method": "Quenched from the melt with the learned potential PET-MAD, which also gave the vibrations, and relaxed with its cell in r²SCAN (our DFT code). The gap with vibrations is from one snapshot, so its difference from the gap at rest is noisy. A gap is at Γ. It passes over one filled level for every 20 anions, and up to as many empty ones that are spread over fewer than ten atoms. The optical permittivity is from r²SCAN in VASP.", "check_against_measurements": {"summary": "This method failed its check, against internal photoemission from one group on 12 channels and photoemission from seven groups on silicon. Between channels, a change in the insulator's conduction edge over the channel's valence edge was 0.68 eV off (root mean square), where 0.5 was allowed and predicting no change gives 0.70. A change of insulator was 0.69 eV off for electrons, against 0.64, and 0.87 for holes, against 0.92. Without silica, both were about twice as far off as predicting no change. Against internal photoemission, the conduction edges of insulators other than silica lay 0.5 eV too low on silicon, on average, and 0.5 eV too high on germanium. Barriers for holes were 0.7 eV too high on average, and Al₂O₃'s and HfO₂'s on silicon 0.9 to 2.3 eV too high. Nine of the alloy channels weren't compared, SiGe among them. The channel's gap, which the barrier for electrons subtracts, is unchecked, as are the density, the permittivity and the bonds.", "properties": {}}, "caveats": ["By our own rule, a cell is partly crystallised if its cations' strongest Bragg peak is over half a perfect crystal's. Glassy ones have 0.15 to 0.4 of it, and some lie between.", "The hybrid's gaps of these glasses can miss those of real films by about 2 eV either way. Silica's is 9.9 eV against a measured 8.9 (Afanas'ev and Stesmans, 2000)."], "quench_ps": 13.8, "partly_crystallised": false, "density_g_cm3": 4.829, "optical_permittivity_zz": 4.142, "gap_ev": {"r2scan": 4.253, "hse06": 5.356, "dielectric_dependent_pbe0": 6.04, "dielectric_dependent_pbe0_with_vibrations": 5.628}, "cations": {"Al": {"anions_around": 4.125, "median_bond_angstrom": 1.776}, "Zr": {"anions_around": 6.531, "median_bond_angstrom": 2.135}}, "largest_force_left_ev_angstrom": 0.045, "structure_from_learned_potential": {"lattice_angstrom": [[11.43, 0.0, 0.0], [0.0, 11.43, 0.0], [0.0, 0.0, 11.43]], "sites_fractional": [["O", 0.7398, 0.0847, 0.9382], ["Al", 0.0307, 0.6009, 0.7989], ["O", 0.9267, 0.0437, 0.8424], ["O", 0.4599, 0.8926, 0.245], ["Zr", 0.9592, 0.786, 0.9953], ["O", 0.2405, 0.5603, 0.6197], ["Zr", 0.5893, 0.7644, 0.321], ["O", 0.0039, 0.4085, 0.5636], ["Zr", 0.7761, 0.9372, 0.8252], ["O", 0.6004, 0.2295, 0.5813], ["O", 0.8976, 0.7983, 0.8285], ["Zr", 0.0549, 0.3384, 0.949], ["O", 0.1034, 0.1466, 0.9533], ["Zr", 0.6629, 0.05, 0.5463], ["O", 0.6578, 0.814, 0.8854], ["O", 0.4502, 0.7349, 0.423], ["Zr", 0.1921, 0.6584, 0.0667], ["Zr", 0.2795, 0.4254, 0.7617], ["O", 0.3132, 0.7483, 0.9871], ["Zr", 0.1409, 0.9443, 0.1889], ["O", 0.8853, 0.5542, 0.7787], ["O", 0.6797, 0.6719, 0.1973], ["O", 0.8287, 0.9083, 0.0224], ["O", 0.3579, 0.285, 0.1565], ["O", 0.1705, 0.4, 0.3273], ["Zr", 0.853, 0.9697, 0.3377], ["O", 0.1995, 0.3194, 0.626], ["O", 0.8712, 0.6063, 0.5437], ["Zr", 0.4636, 0.7017, 0.8825], ["O", 0.6996, 0.8956, 0.252], ["O", 0.8212, 0.1018, 0.1893], ["Zr", 0.8446, 0.5409, 0.1226], ["O", 0.3145, 0.8553, 0.5608], ["O", 0.1342, 0.2961, 0.1248], ["O", 0.262, 0.5176, 0.1221], ["O", 0.2735, 0.0092, 0.0942], ["O", 0.1201, 0.6385, 0.4369], ["Zr", 0.06, 0.2301, 0.2887], ["Zr", 0.5817, 0.0404, 0.2534], ["O", 0.7517, 0.3982, 0.1424], ["O", 0.1552, 0.2004, 0.4352], ["Zr", 0.6836, 0.8031, 0.0716], ["Zr", 0.0124, 0.7109, 0.3027], ["O", 0.0646, 0.9278, 0.0018], ["Al", 0.5261, 0.1976, 0.7175], ["Al", 0.5094, 0.3149, 0.1546], ["Zr", 0.8929, 0.7802, 0.5743], ["O", 0.0582, 0.8579, 0.523], ["O", 0.5879, 0.9753, 0.0707], ["O", 0.9666, 0.4646, 0.0285], ["O", 0.4373, 0.3246, 0.7398], ["Al", 0.7879, 0.569, 0.4193], ["O", 0.3982, 0.5331, 0.8394], ["O", 0.2169, 0.9641, 0.3508], ["Zr", 0.9225, 0.0771, 0.0346], ["Al", 0.2433, 0.3851, 0.1892], ["O", 0.3791, 0.3118, 0.4646], ["O", 0.8919, 0.2419, 0.9829], ["O", 0.2477, 0.3228, 0.9082], ["O", 0.5989, 0.2186, 0.8542], ["Al", 0.5961, 0.1213, 0.9875], ["Zr", 0.7572, 0.2635, 0.2476], ["O", 0.7477, 0.8037, 0.6757], ["Zr", 0.5555, 0.4167, 0.8612], ["Zr", 0.4177, 0.9168, 0.0408], ["O", 0.6715, 0.6691, 0.4417], ["O", 0.88, 0.7851, 0.3952], ["O", 0.6027, 0.1881, 0.1359], ["O", 0.8555, 0.2635, 0.6349], ["O", 0.7353, 0.0679, 0.7104], ["O", 0.5024, 0.0505, 0.6729], ["O", 0.0844, 0.6803, 0.92], ["O", 0.2946, 0.0721, 0.5585], ["Zr", 0.7473, 0.666, 0.8076], ["Zr", 0.1191, 0.0257, 0.5008], ["O", 0.2755, 0.0794, 0.8215], ["O", 0.7033, 0.1156, 0.3755], ["O", 0.0, 0.6637, 0.1308], ["O", 0.5778, 0.3408, 0.2937], ["O", 0.9889, 0.0721, 0.388], ["Zr", 0.1048, 0.0252, 0.8148], ["O", 0.8865, 0.5705, 0.2994], ["Zr", 0.5413, 0.6579, 0.5722], ["Al", 0.278, 0.2225, 0.5265], ["O", 0.5745, 0.9221, 0.4546], ["Zr", 0.817, 0.4439, 0.6375], ["O", 0.05, 0.0955, 0.1716], ["Zr", 0.3571, 0.9526, 0.718], ["O", 0.1827, 0.8856, 0.7349], ["O", 0.4636, 0.7401, 0.7079], ["O", 0.8045, 0.6725, 0.0018], ["O", 0.4864, 0.5047, 0.5356], ["Zr", 0.1828, 0.7368, 0.5892], ["O", 0.9872, 0.2901, 0.7946], ["O", 0.6734, 0.5739, 0.671], ["Zr", 0.1505, 0.4662, 0.4929], ["O", 0.8148, 0.9575, 0.5124], ["O", 0.9735, 0.8773, 0.2269], ["O", 0.1768, 0.7659, 0.2095], ["O", 0.0399, 0.6941, 0.676], ["Zr", 0.8067, 0.2173, 0.8121], ["O", 0.5273, 0.3862, 0.0215], ["O", 0.5147, 0.7607, 0.0527], ["Al", 0.0193, 0.2683, 0.6454], ["O", 0.6077, 0.5888, 0.894], ["O", 0.1195, 0.4773, 0.8216], ["Zr", 0.2797, 0.1775, 0.0025], ["O", 0.7307, 0.4331, 0.4716], ["O", 0.0661, 0.113, 0.6516], ["O", 0.9119, 0.3058, 0.311], ["Zr", 0.5442, 0.3567, 0.4679], ["O", 0.4396, 0.1064, 0.986], ["O", 0.4299, 0.8924, 0.8685], ["Zr", 0.3881, 0.9346, 0.4128], ["O", 0.7279, 0.3804, 0.7877], ["O", 0.452, 0.0894, 0.3549]]}, "structure_after_r2scan": {"lattice_angstrom": [[11.722, 0.271, -0.009], [0.271, 11.352, -0.114], [-0.009, -0.114, 11.251]], "sites_fractional": [["O", 0.7401, 0.0864, 0.9455], ["Al", 0.0256, 0.5863, 0.795], ["O", 0.9293, 0.0405, 0.8455], ["O", 0.4739, 0.8678, 0.2385], ["Zr", 0.9589, 0.779, 0.9886], ["O", 0.2358, 0.5648, 0.6308], ["Zr", 0.6114, 0.7794, 0.3296], ["O", 0.0022, 0.3816, 0.5715], ["Zr", 0.7837, 0.9394, 0.8217], ["O", 0.5972, 0.2422, 0.6061], ["O", 0.9013, 0.7926, 0.8191], ["Zr", 0.0533, 0.3286, 0.9397], ["O", 0.1047, 0.1436, 0.9542], ["Zr", 0.6587, 0.0721, 0.5487], ["O", 0.6707, 0.8263, 0.8809], ["O", 0.4714, 0.7594, 0.4394], ["Zr", 0.194, 0.654, 0.0622], ["Zr", 0.2793, 0.4252, 0.7625], ["O", 0.316, 0.7483, 0.0001], ["Zr", 0.1419, 0.9363, 0.178], ["O", 0.8816, 0.55, 0.7764], ["O", 0.6901, 0.6856, 0.195], ["O", 0.8346, 0.9076, 0.0268], ["O", 0.362, 0.2933, 0.155], ["O", 0.1704, 0.3971, 0.3438], ["Zr", 0.867, 0.9744, 0.3334], ["O", 0.2371, 0.338, 0.6043], ["O", 0.8747, 0.5886, 0.5391], ["Zr", 0.4505, 0.7061, 0.8794], ["O", 0.7089, 0.9076, 0.257], ["O", 0.8137, 0.1081, 0.2094], ["Zr", 0.8494, 0.5419, 0.1188], ["O", 0.2885, 0.8637, 0.5401], ["O", 0.1448, 0.2816, 0.1367], ["O", 0.2485, 0.5118, 0.1313], ["O", 0.2704, 0.0069, 0.0873], ["O", 0.1152, 0.6405, 0.4409], ["Zr", 0.0609, 0.2229, 0.2952], ["Zr", 0.5822, 0.0544, 0.2605], ["O", 0.7564, 0.4081, 0.1483], ["O", 0.1634, 0.1901, 0.4365], ["Zr", 0.6863, 0.8125, 0.0696], ["Zr", 0.0147, 0.7056, 0.3025], ["O", 0.0672, 0.915, 0.9975], ["Al", 0.5209, 0.198, 0.7335], ["Al", 0.5069, 0.3316, 0.156], ["Zr", 0.9027, 0.7629, 0.5794], ["O", 0.052, 0.8627, 0.5448], ["O", 0.591, 0.9835, 0.0767], ["O", 0.9706, 0.4572, 0.0264], ["O", 0.4322, 0.3251, 0.7583], ["Al", 0.7917, 0.5563, 0.4132], ["O", 0.3886, 0.5385, 0.8434], ["O", 0.219, 0.9616, 0.3382], ["Zr", 0.9151, 0.0778, 0.0398], ["Al", 0.2405, 0.381, 0.2026], ["O", 0.4055, 0.2791, 0.4413], ["O", 0.8885, 0.2401, 0.9882], ["O", 0.2414, 0.3176, 0.9102], ["O", 0.5992, 0.2262, 0.8667], ["Al", 0.596, 0.1267, 0.9956], ["Zr", 0.753, 0.2827, 0.2652], ["O", 0.7541, 0.8022, 0.666], ["Zr", 0.551, 0.4245, 0.8642], ["Zr", 0.4254, 0.9236, 0.0472], ["O", 0.6716, 0.6531, 0.4373], ["O", 0.8847, 0.7858, 0.4021], ["O", 0.6026, 0.2027, 0.1399], ["O", 0.8375, 0.249, 0.6311], ["O", 0.7307, 0.0705, 0.7161], ["O", 0.5026, 0.052, 0.6848], ["O", 0.0863, 0.6674, 0.9131], ["O", 0.3112, 0.0709, 0.5499], ["Zr", 0.7444, 0.669, 0.8034], ["Zr", 0.137, 0.0148, 0.5006], ["O", 0.2719, 0.0718, 0.8137], ["O", 0.6563, 0.1729, 0.3865], ["O", 0.0005, 0.6611, 0.1252], ["O", 0.5734, 0.3767, 0.288], ["O", 0.9988, 0.0693, 0.3982], ["Zr", 0.1091, 0.0155, 0.8233], ["O", 0.8908, 0.5702, 0.2961], ["Zr", 0.5405, 0.65, 0.5697], ["Al", 0.2917, 0.2214, 0.509], ["O", 0.5674, 0.961, 0.4384], ["Zr", 0.8145, 0.4365, 0.6372], ["O", 0.0391, 0.0875, 0.1737], ["Zr", 0.3614, 0.952, 0.7113], ["O", 0.195, 0.8676, 0.7459], ["O", 0.4502, 0.7462, 0.6978], ["O", 0.806, 0.6723, 0.9937], ["O", 0.4818, 0.499, 0.5366], ["Zr", 0.183, 0.7403, 0.6045], ["O", 0.9677, 0.2843, 0.7923], ["O", 0.6788, 0.5713, 0.6617], ["Zr", 0.1366, 0.4669, 0.5082], ["O", 0.8004, 0.9866, 0.4947], ["O", 0.9816, 0.8726, 0.2304], ["O", 0.1737, 0.7582, 0.2094], ["O", 0.0373, 0.6747, 0.6703], ["Zr", 0.7958, 0.2188, 0.8207], ["O", 0.5256, 0.4098, 0.0276], ["O", 0.5261, 0.7667, 0.0343], ["Al", 0.9898, 0.2416, 0.6428], ["O", 0.5998, 0.5991, 0.8758], ["O", 0.1095, 0.4571, 0.8095], ["Zr", 0.2805, 0.1809, 0.0145], ["O", 0.7417, 0.4165, 0.4559], ["O", 0.0724, 0.1058, 0.6549], ["O", 0.9154, 0.3049, 0.3113], ["Zr", 0.5486, 0.3492, 0.4629], ["O", 0.4407, 0.1108, 0.9884], ["O", 0.4238, 0.8936, 0.8709], ["Zr", 0.3886, 0.9304, 0.3975], ["O", 0.7242, 0.3846, 0.7933], ["O", 0.4236, 0.0771, 0.2983]]}, "run_times": ["r²SCAN and HSE06 on the channel's crystal in our DFT code (8 atoms): 44 s on 16 vCPUs (Intel Xeon).", "melt, quench and vibrations of the glass with PET-MAD, 6 runs (116 atoms): 927 to 3,151 s each on 4 vCPUs (AMD EPYC, Intel Xeon).", "r²SCAN relaxation of the glass in our DFT code, 6 runs (116 atoms): 116 to 660 s each on 16 vCPUs (AMD EPYC, Intel Xeon).", "levels of the glass in our DFT code, once with HSE06 and twice with dielectric-dependent PBE0, 6 runs (116 atoms): 345 to 671 s each on 16 vCPUs (AMD EPYC, Intel Xeon).", "melt and quench of the insulator on the channel with PET-MAD, 10 runs (220 atoms): 418 to 1,483 s each on 16 vCPUs (AMD EPYC, Intel Xeon).", "r²SCAN relaxation of the stack in our DFT code, 10 runs (220 atoms): 241 to 523 s each on 16 vCPUs (Intel Xeon)."]}